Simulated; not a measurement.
{"formula": "Ga4GeSb2Te", "space_group": "I-42m", "property": "surface energy and band edges", "of": {"face": "(0 0 1)", "terminations": ["half a plane of Ga, with GeTe at 1.47 Å beneath it as cut", "half a plane of Ga, with 2 Sb at 1.54 Å beneath it as cut"]}, "method": {"name": "r²SCAN+rVV10 on a slab, with HSE06 for the band edges that are marked so", "program": "dft", "known_error": "In our tests on ten faces, ionisation energies were on average 0.4 eV off in HSE06 and 0.8 in r²SCAN, and up to 1.1 and 1.7 too low (MgO), and seven faces' affinities 0.3 and 0.4 eV off on average, and up to 0.9 and 1.2; the surface energy is untested."}, "notes": ["The band edges are the crystal's own, and leave out the face's states in the gap, which either side may hold.", "The cut leaves half of one plane on each side, and a face that ends in a whole plane can have very different values.", "The cut breaks 5.5 Ga–Sb (2.63 Å), 2.8 Ga–Ge (2.44 Å) and 2.8 Ga–Te (2.75 Å) bonds per nm², for the two new faces together.", "The slab's two sides differ, so its energy and stress are their means, and any pair of numbers is in the order of the terminations.", "The slab is bare and stoichiometric. A learned potential (PET-OMat) chose its cut and starting positions, from which r²SCAN+rVV10 relaxed it, with its middle held. A reconstruction may have been missed.", "The remaining notes are on the crystal's structure and ground state.", "The ground state's two gaps alone don't show whether spin–orbit coupling has inverted the bands.", "Without spin–orbit coupling, a narrow gap in r²SCAN+rVV10 of a compound of Sb, Te, Hg or Tl can be too wide as well as too narrow.", "With spin–orbit coupling a gap in r²SCAN+rVV10 is usually too narrow, unless the bands are inverted, so it needn't be nearer the real one than the gap without."], "caution": "Some of these results are doubtful; see the notes after them.", "values": {"mean_surface_energy_J_per_m2": 0.89, "ionisation_energy_eV": [4.56, 4.5], "electron_affinity_eV": [4.0, 3.93], "ionisation_energy_hse06_eV": [4.66, 4.61], "electron_affinity_hse06_eV": [3.74, 3.7], "empty_surface_states_below_conduction_bottom_eV": 0.25, "mean_tensile_surface_stress_averaged_over_directions_N_per_m": 0.3, "outer_atoms_move_out_from_slab_middle_A": [{"Ga": -1.22}, {"Ga": -1.32}]}, "structure": {"cell": {"a": 6.022, "c": 12.047}, "sites": [["Ga", "8i", 0.228, 0.228, 0.1223], ["Ge", "2a", 0, 0, 0], ["Sb", "4d", 0, 0.5, 0.25], ["Te", "2b", 0, 0, 0.5]], "relaxed_in": "r²SCAN+rVV10", "starting_structure": "a calculated one, made by putting other elements into a structure from the Materials Project or the Crystallography Open Database and relaxing it with the learned potential PET-OMat", "slab": {"atoms": 64, "thickness_A": 24.1, "surface_cell": {"a": 6.02, "b": 12.04, "gamma": 90.0}}}, "ground_state": {"method": "r²SCAN+rVV10", "program": "dft", "energy_above_hull_meV_per_atom": 5, "magnetic_order": "none"}, "notes_on_the_results": {"notes": ["Relaxing moves Ga atoms by up to 1.3 Å, so the values are of a face that has rearranged, and may no longer end as it was cut.", "The values leave out spin–orbit coupling, which takes the crystal's gap from 0.56 to 0.37 eV, and can move both band edges. If it inverts the bands, the real face may have states that cross the gap.", "Another cut of this face gives 0.86 J/m².", "Another cut of this face, which the learned potential puts about as low or lower, wasn't calculated to the end or failed a check."]}, "run_times": {"this_property": ["The learned potential PET-OMat, first guess at the structure, which DFT may not use (8 atoms): 10 s on 4 vCPUs (AMD EPYC).", "The learned potential PET-OMat, screening and relaxations of candidate slabs, 3 runs (at most 128 atoms): from 51 s (1 face) to 5.8 min (13 faces) on 16 vCPUs (AMD EPYC), summing to 8.1 min.", "r²SCAN+rVV10 single point, 23 runs: from 15 s (24 atoms, 9 k-points, cell with vacuum) to 4.7 min (64 atoms, 45 k-points, cell with vacuum) on 16 vCPUs (AMD EPYC), summing to 26 min.", "r²SCAN+rVV10 single point, 2 runs: 13 s (8 atoms, 128 k-points) and 71 s (16 atoms, 105 k-points) on 4 vCPUs.", "r²SCAN+rVV10 relaxation in a fixed cell, 8 runs (cell with vacuum): from 60 s (40 atoms, 9 k-points, 6 steps) to 2.3 min (64 atoms, 8 k-points, 7 steps) on 16 vCPUs (AMD EPYC), summing to 12 min.", "r²SCAN+rVV10 single point with band energies, 4 runs (cell with vacuum): from 98 s (40 atoms, 16 k-points, bands at 20 k-points) to 3.2 min (64 atoms, 15 k-points, bands at 17 k-points) on 16 vCPUs (AMD EPYC), summing to 10 min.", "r²SCAN+rVV10 single point with band energies, 2 runs (8 atoms, bands at 1 k-point): 12 s (75 k-points) and 12 s (5×5×5 k-mesh) on 4 vCPUs (AMD EPYC).", "HSE06 single point with band energies (8 atoms, 75 k-points, bands at 2 k-points): 26 s on 16 vCPUs (AMD EPYC).", "HSE06 single point, 3 runs (48 atoms, 6 k-points, cell with vacuum): 26 to 47 min each on 32 vCPUs, summing to 1.9 h.", "HSE06 single point (24 atoms, 9 k-points, cell with vacuum): 10 min on 16 vCPUs (AMD EPYC).", "Together these used 80 vCPU-hours.", "These runs were for 6 cuts of its faces together."]}}